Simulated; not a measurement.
{"formula": "BaCa2CuF8", "space_group": "P-1", "property": "orbital make-up of the electronic states", "method": {"name": "r²SCAN+U (U = 3 eV on Cu), with Löwdin's projections of the states", "program": "our DFT code", "known_error": "In our tests on eleven compounds of Cr to Ni, VASP's U, which acts on other orbitals than our DFT code's, gave the d states 1 to 9 points more of the valence edge, in one made the lowest empty state another band's, and moved the d states' centre up by up to 0.4 eV and the anion's p down by up to 0.6 in the five where those were compared, while another choice of orbitals often changes a share by 10 to 60% of itself."}, "notes": ["Our DFT code projects the states on free atoms' orbitals, made orthogonal by Löwdin's method, and our own script averages over energy, so counts and shares are approximate.", "A shell's centre is the mean energy of the middle 80% of its filled states, over all its element's atoms, and its marks are the means around their 10% and 90% points. Its count includes its share of the bonds, so a formally empty shell has one too.", "What a shell has below the lowest energy that is counted, as in the 2s bands of N, O and F, is left out, so its count can be short.", "Energies are from the valence-band top, and states are counted down to −12 eV, or −17 for Ba 5p. A shell may have gaps between its marks, so its centre is a mean and needn't be a level. Weight in a distant band can pull a mark far out, and the centre too.", "The U lowers the filled states of the shell that it acts on and raises the empty ones, so these figures depend on its size.", "The shares of the highest filled and the lowest empty state are means over any states that are degenerate with them. Those within 0.3 eV can differ, since a flatter band nearby can outweigh that state.", "The rest of the states lies in shells that aren't named, such as most elements' outer s, or in no orbital, as between the atoms. Most metals' empty p shells aren't projected on, so their neighbours' counts and shares take in part of that weight.", "The empty d shells of Ba and Ca are projected on for the shares, and not for the counts.", "The d shells of Ba and Ca are wide enough to take in part of the neighbours' states, so their weight in the filled states can be too high.", "These states are calculated without spin–orbit coupling, which would split Ba 5p.", "The remaining notes are on the crystal's structure and ground state.", "In our tests on five chlorides and bromides, the gap in r²SCAN with a U was up to 1.5 eV too narrow. We have tested no fluoride, whose gap may be several eV too narrow.", "r²SCAN+U can choose the wrong magnetic order, or give one to a crystal that really has none."], "caution": "The crystal's structure or ground state is in some doubt; see the notes after the results.", "values": {"filled_shells": {"Ba 5p": {"electrons_per_atom": 5.9, "centre_eV": -8.73, "lower_mark_eV": -8.9, "upper_mark_eV": -6.8}, "Cu 3d": {"electrons_per_atom": 9.1, "centre_eV": -2.34, "lower_mark_eV": -4.5, "upper_mark_eV": -0.6}, "F 2p": {"electrons_per_atom": 5.8, "centre_eV": -1.7, "lower_mark_eV": -3.4, "upper_mark_eV": -0.7}}, "shares_within_0.3_eV_of_the_valence_band_top_percent": {"F 2p": 69, "Cu 3d": 27, "Ca 3d": 1, "the rest": 2}, "shares_within_0.3_eV_of_the_conduction_band_bottom_percent": {"Cu 3d": 75, "F 2p": 20, "Ca 3d": 1, "the rest": 3}, "shares_of_the_highest_filled_state_percent": {"F 2p": 70, "Cu 3d": 27, "Ca 3d": 1, "the rest": 2}, "shares_of_the_lowest_empty_state_percent": {"Cu 3d": 75, "F 2p": 20, "Ca 3d": 1, "the rest": 4}}, "structure": {"cell": {"a": 4.297, "b": 5.472, "c": 7.67, "alpha": 89.72, "beta": 84.87, "gamma": 87.16}, "sites": [["Ba", "1a", 0, 0, 0], ["Ca", "2i", 0.4425, 0.5008, 0.2611], ["Cu", "1b", 0, 0, 0.5], ["F", "2i", 0.0629, 0.3603, 0.7601], ["F", "2i", 0.2002, 0.1313, 0.2987], ["F", "2i", 0.3233, 0.7394, 0.5095], ["F", "2i", 0.4962, 0.7299, 0.9993]], "relaxed_in": "r²SCAN+U (U = 3 eV on Cu)", "starting_structure": "a calculated one from the Alexandria database"}, "ground_state": {"method": "r²SCAN+U", "program": "our DFT code", "energy_above_hull_meV_per_atom": 89, "magnetic_order": "antiferromagnetic", "kind_of_order_is_decided_in_this_method": false}, "notes_on_the_results": {"notes": ["The highest energy at which Ba 5p holds most of the states is −8.49 eV, and the next band begins 3.05 eV above that.", "The remaining notes are on the crystal's structure and ground state.", "The magnetic order is undecided, since the lowest states are too close to rank with confidence.", "The gap depends on the order: in r²SCAN+U and on the same k-points, another state, with a net moment of 1.0 μB per formula unit, has a gap that is 0.13 eV narrower.", "The electrons with a U may settle in several states, and this is the lowest that a search found in this cell."]}, "run_times": {"this_property": ["Our DFT code, r²SCAN+U single point with density of states, 2 runs (24 atoms, 54 k-points, 637-point k-mesh for the density of states, spin-polarised): 2.1 min each on 16 vCPUs (AMD EPYC).", "Of these, the runs added for the analysis of the shells (methods run: r²SCAN+U) used 34 vCPU-minutes.", "Of these, the runs added for the analysis of the band edges (methods run: r²SCAN+U) used 34 vCPU-minutes.", "A calculation may also rest on runs that weren't added for it."]}}